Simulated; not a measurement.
{"kind": "the pinning of a ferroelectric domain wall by a point defect", "material": "Hf₀.₅Zr₀.₅O₂ (ordered, in planes that alternate along c)", "phase": "the polar orthorhombic phase (Pca2₁), with its long axis a, its polar and spacer layers of oxygen stacked along b, and its polar axis c. Its non-polar parent is taken as the cubic fluorite", "condition": "on its own relaxed lattice", "wall": "180° wall on (100), with the tetragonal pattern kept and the polar layers in register", "domains": "B is A under the operation (−a,b,−c) about a cation's site of the cubic fluorite. The tetragonal pattern is the oxygen columns' alternating shift along a.", "route": "As the wall moves, each oxygen stays within its own tetrahedron of cations.", "defect": "Si in place of Hf, neutral", "site": "at (0, 0, 0) of the non-polar parent's cell", "method": "Plane-wave PAW DFT at 0 K, with no applied field and no zero-point energy, in our DFT code, whose builds are named with the runs below. The main method is r²SCAN+rVV10, on whose forces the structures were relaxed. The periodic cell has 192 sites and two walls, and is 42 Å long. Its vectors are held at the clean cell's, midway through a step. The defect repeats every 7.1 Å along the wall, one to 51 Å², and every energy is for that area. One wall was put at 6 places, 2.6 Å apart. At each, the defect began on its own site, wherever the switching had carried that, and its diffusion wasn't searched. Deep in a domain the defect lies 11.8 Å or more from either wall. Each time DFT relaxed it, the learned potential PET-MAD then relaxed 11 shaken copies, and DFT tried the lowest other forms that it found, and those from the wall's other places, if any. PET-MAD also relaxed up to 8 starts each time with one nearby oxygen moved by about 1 Å. DFT tried up to three low forms from those, and any like forms from the other places, short of a hop, which lowered 1 of the 8 structures, by up to 0.51 eV. At its lowest place, the host's moves and any empty site count from a clean cell whose wall lies only about there, which can shift them by 0.1 Å or more. A climbing elastic band joins each place to the next. It began on the clean wall's path, and on another too where PET-MAD found a lower one from other orders of the moving rows. The values in r²SCAN, PBEsol, LDA and HSE06 are single points on the main method's structures, stretched to each one's own lattice, which tend to agree better than separate relaxations would. VASP 6.6.1 repeated the main method's points, with its own PAW potentials at 600 eV. Our DFT code's energies are on a shifted 2×2×1 k-mesh, at a cutoff of 540 eV (510 in HSE06). Its search for lower electronic states was on for each of those points, which were closed shells, without spin.", "numerical_checks": "For 55 cases in AlN, GaN and ZnO, a cell of 1.5 or 2 times the area, with longer columns, changed 54 bindings by 0.012 eV on average (7% of their mean size, and 0.15 eV at most, though some under 0.04 eV rose by half or more), and one by 0.22 eV, or 46% (GaN's N vacancy with a charge of +3, which took another form in the wider cell). But the barrier through the defect, less the clean wall's, fell in 46 of the 47 that have one, on average by about 100% of its mean size, and in nine enough to change its sign. For three defects in PbTiO₃, at 2.25 times the area, those two changes were 27% and 87%. For six at HfO₂'s Pbca wall, at twice the area, they were 7% and 104%, and for a charged vacancy the second changed sign. At another of HfO₂'s (010) walls three bindings fell by 8 to 38%, most for a charged vacancy that had held the wall partway through a step. So barriers, and such bindings, hold only for the cell that is named. Other walls of fluorites, and the niobates, hadn't been compared so. In 16 cases VASP's bindings on the same structures differed by 4% on average. Three times as many shaken copies changed none of 15 defects in AlN, HfO₂ and PbTiO₃ by over 1 meV, but shakes can miss a lower form altogether. Only fluorites can have had such starts, and the method says if they did. ", "series": ["The 180° wall on (100), with the tetragonal pattern kept and the polar layers in register, moving so that each oxygen stays within its own tetrahedron of cations, in Hf₀.₅Zr₀.₅O₂ (ordered, in planes that alternate along c), on its own relaxed lattice, with a defect at (0, 0, 0) of the non-polar parent's cell, in a supercell of 192 sites, changing the defect", "The 180° wall on (100), with the tetragonal pattern kept and the polar layers in register, moving so that each oxygen stays within its own tetrahedron of cations, with Si in place of a cation, neutral, at (0, 0, 0) of the non-polar parent's cell, in a supercell of 192 sites, changing the crystal"], "lab_check": "No measured wall energy, barrier or binding energy was found for HfO₂ or ZrO₂, so these values are unchecked. Of the first twelve 180° walls calculated in Hf₀.₅Zr₀.₅O₂, the main method's lowest is the one that is locally Pbca, which is the one that has been imaged (PMC8814215). That is a weak test, since earlier calculations agree. A preprint's line scans find more La at two of HfO₂'s walls than in the domains (arXiv:2603.15041), and our mark, set beforehand, was that La paired with a vacancy binds by over 0.05 eV at more than half of the walls. It does so at four of the six that were calculated, one of them by only 0.07 eV, and the other two give no binding, since the vacancy hops. That too is weak, as it tests only a sign, and our rule for telling a hop was settled after those runs.", "doubts": ["The defect's own distortion blurs where the wall lies, so the wall's places are only numbered, as the bands join them. A wall can slide as it relaxes, and several starts can end as one, so the numbered places needn't be those where it was put, nor evenly spaced.", "A free wall's step shifts one domain by 0.6 Å against the other. The fixed cell hinders that, which favours places midway through a step.", "Some of these results are doubtful; see the notes after them."], "frame": "The wall lies in the xy plane, with the domain A above it and B below, and a step moves it upwards, so that B grows. From the non-polar parent, A's cations are shifted against its anions towards +x, and B's towards −x, and at a 90° wall both towards +z as well. A row is a line of atoms along x.", "meanings": "The binding energy is how far the lowest of the wall's places lies below the defect deep in the domain that it prefers. It's about zero or negative for a defect that repels the wall. The highest climb is the largest rise from any place to a later one as the wall passes, where steps beyond those calculated are taken to have the clean barrier.", "binding_energy_eV": {"r²SCAN+rVV10": 0.369, "r²SCAN": 0.288, "PBEsol": 0.325, "LDA": 0.412, "HSE06": 0.259, "r²SCAN+rVV10 in VASP": 0.374}, "energy_deep_in_B_less_that_deep_in_A_eV": {"r²SCAN+rVV10": -0.015, "r²SCAN": -0.013, "PBEsol": -0.016, "LDA": -0.018, "HSE06": -0.008, "r²SCAN+rVV10 in VASP": -0.014}, "clean_wall's_barrier_eV": {"r²SCAN+rVV10": 0.281, "r²SCAN": 0.292, "PBEsol": 0.294, "LDA": 0.293, "HSE06": 0.297, "r²SCAN+rVV10 in VASP": 0.287}, "highest_climb_to_pass_the_defect_upwards_and_downwards_eV": {"r²SCAN+rVV10": [0.65, 0.664], "r²SCAN": [0.581, 0.594], "PBEsol": [0.619, 0.635], "LDA": [0.705, 0.724], "HSE06": [0.556, 0.564], "r²SCAN+rVV10 in VASP": [0.661, 0.675]}, "agreement": "The methods agree on the sign of the defect's binding energy to the wall, and span 37% of the largest value. The methods agree on the sign of the highest climb to pass the defect, in the harder direction, less the clean wall's barrier, and span 38% of the largest value.", "as_the_wall_passes": {"states": ["defect deep in A", "wall at place 1", "top of band 1", "wall at place 2", "top of band 2", "wall at place 3", "defect deep in B"], "energies_eV": {"r²SCAN+rVV10": [0.0, -0.136, -0.059, -0.384, -0.068, -0.134, -0.015], "r²SCAN": [0.0, -0.116, 0.006, -0.301, -0.002, -0.115, -0.013], "PBEsol": [0.0, -0.121, -0.025, -0.341, -0.03, -0.124, -0.016], "LDA": [0.0, -0.139, -0.101, -0.43, -0.107, -0.142, -0.018], "HSE06": [0.0, -0.104, 0.04, -0.267, 0.034, -0.103, -0.008], "r²SCAN+rVV10 in VASP": [0.0, -0.135, -0.046, -0.388, -0.054, -0.132, -0.014]}}, "in_r²SCAN+rVV10": {"clean_wall_energy_mJ_per_m2": 250, "single_domain": {"lattice_Å": {"a": 5.251, "b": 5.039, "c": 5.063}, "change_of_polarisation_as_the_wall_passes_by_Berry_phases_µC_per_cm2": 107.8}, "deep_in_A": {"Si in place of Hf": {"distances_to_the_nearest_counter_ions_Å": [1.67, 1.67, 1.69, 1.69, 2.61, 2.61, 2.81, 2.84], "Bader_charge": 3.3}, "furthest_move_of_a_host_atom": "O, by 0.94 Å"}, "deep_in_B": {"Si in place of Hf": {"distances_to_the_nearest_counter_ions_Å": [1.67, 1.67, 1.69, 1.69, 2.6, 2.62, 2.81, 2.85], "Bader_charge": 3.3}, "furthest_move_of_a_host_atom": "O, by 0.94 Å"}, "at_the_lowest_of_the_wall's_places": {"Si in place of Hf": {"distances_to_the_nearest_counter_ions_Å": [1.67, 1.67, 1.69, 1.69, 2.61, 2.61, 2.77, 2.77], "Bader_charge": 3.3}, "furthest_move_of_a_host_atom": "O, by 0.69 Å"}}, "from_the_last_filled_level_to_the_first_empty_one_on_the_k-mesh_deep_in_A_deep_in_B_and_at_the_lowest_place_eV": {"r²SCAN+rVV10": [4.44, 4.46, 4.4], "HSE06": [5.59, 5.61, 5.54], "with_the_walls_and_no_defect": {"r²SCAN+rVV10": 4.38, "HSE06": 5.51}}, "structure_in_r²SCAN+rVV10": {"about": "The atoms within 3.9 Å of the defect at the lowest of the wall's places, in Å from it.", "atoms": ["Si 0.000 0.000 0.000", "O 1.076 -0.982 -0.811", "O -1.075 -0.983 0.811", "O 0.991 0.954 0.981", "O -0.992 0.953 -0.981", "O 1.457 1.469 -1.590", "O -1.458 1.468 1.591", "O -1.472 -1.584 -1.724", "O 1.473 -1.585 1.723", "Zr 2.373 -0.103 -2.483", "Zr -2.373 -0.104 2.483", "Hf 0.109 2.313 2.641", "Hf -0.109 2.313 -2.642", "Zr -2.548 2.494 0.092", "Zr 2.549 2.495 -0.093", "Zr -2.514 -2.544 -0.093", "Zr 2.515 -2.545 0.092", "Zr 2.669 -0.124 2.497", "Zr -2.669 -0.123 -2.497", "Hf 0.151 -2.755 2.717", "Hf -0.151 -2.755 -2.718"]}, "notes_on_the_results": {"doubts": ["Deep in A the defect shifted 1 of the rows beside it by over a third of a reversal.", "Deep in B the defect shifted 1 of the rows beside it by over a third of a reversal.", "The clean barrier in this cell is 11% below that of the same wall in its narrowest cell, for equal areas.", "At its lowest place the wall is partway through a step. Holding it there costs more for a larger area, so the binding depends on the defects' spacing."]}, "run_times": ["r²SCAN+rVV10 relaxation of the unit cell in our DFT code, with starts or steps proposed by the learned potential PET-MAD, and its Berry phases (12 atoms): 55 s on 8 vCPUs (AMD EPYC).", "r²SCAN+rVV10 relaxations and elastic bands of a clean wall in our DFT code, with starts or steps proposed by the learned potential PET-MAD and a rough term for long-range fields (96 atoms): 2,003 s on 16 vCPUs (AMD EPYC).", "r²SCAN+rVV10 single points in our DFT code, with a search for lower electronic states, 3 runs (96 to 192 atoms): 882 to 4,628 s each on 16 vCPUs (AMD EPYC, Intel Xeon).", "r²SCAN+rVV10 relaxations and elastic bands of the clean wall in the defect's cell, in our DFT code, with starts or steps proposed by the learned potential PET-MAD (192 atoms): 2,505 s on 32 vCPUs (AMD EPYC).", "r²SCAN+rVV10 relaxations of the defect with the wall at one place, in our DFT code, with starts or steps proposed by the learned potential PET-MAD, 8 runs (192 atoms): 393 to 810 s each on 16 vCPUs (AMD EPYC, Intel Xeon).", "r²SCAN+rVV10 relaxations in our DFT code, where the defect's forms at the wall's places differed, from each other's, 3 runs (192 atoms): 2,470 to 4,001 s each on 16 vCPUs (AMD EPYC, Intel Xeon).", "a search by the learned potential PET-MAD for forms of the defect with one anion moved far, and r²SCAN+rVV10 relaxations in our DFT code of any low ones, 8 runs (192 atoms): 99 to 245 s each on 16 vCPUs (AMD EPYC, Intel Xeon).", "r²SCAN+rVV10 elastic bands of one step of the wall, in our DFT code, with starts or steps proposed by the learned potential PET-MAD, 2 runs (192 atoms): 4,032 to 10,371 s each on 16 vCPUs (AMD EPYC, Intel Xeon).", "r²SCAN relaxation of the unit cell in our DFT code, with starts or steps proposed by the learned potential PET-MAD, and its Berry phases (12 atoms): 61 s on 8 vCPUs (AMD EPYC).", "r²SCAN single points in our DFT code, with a search for lower electronic states, 2 runs (192 atoms): 1,176 to 1,981 s each on 16 vCPUs (AMD EPYC, Intel Xeon).", "PBEsol relaxation of the unit cell in our DFT code, with starts or steps proposed by the learned potential PET-MAD, and its Berry phases (12 atoms): 62 s on 8 vCPUs (AMD EPYC).", "PBEsol single points in our DFT code, with a search for lower electronic states, 2 runs (192 atoms): 437 to 522 s each on 16 vCPUs (Intel Xeon).", "LDA relaxation of the unit cell in our DFT code, with starts or steps proposed by the learned potential PET-MAD, and its Berry phases (12 atoms): 55 s on 8 vCPUs (AMD EPYC).", "LDA single points in our DFT code, with a search for lower electronic states, 2 runs (192 atoms): 300 to 334 s each on 16 vCPUs (AMD EPYC).", "HSE06 relaxation of the unit cell in our DFT code, with starts or steps proposed by the learned potential PET-MAD (12 atoms): 60 s on 8 vCPUs (AMD EPYC).", "HSE06 single points in our DFT code, with a search for lower electronic states, 2 runs (192 atoms): 170 to 171 s each on one H100."]}